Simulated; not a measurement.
{"formula": "Y(SeO3)F", "space_group": "P2_1/c", "property": "phonon spectrum", "method": {"name": "harmonic phonons by finite displacements in r²SCAN", "program": "The DFT code for the forces and phonopy 4.13 for the interpolation, with our own scripts for the force constants and sums", "known_error": "In our tests of r²SCAN on insulators without moments, the highest optical frequency at Γ, without any longitudinal shift, was typically 1.3% from the measured one (91 crystals) and the entropy at 298 K 1.2% (62), with nine in ten within about 6 and 4%, but one soft polar mode was 30% too low."}, "notes": ["The force constants are from frozen waves at 8 distinct wavevectors, on a superlattice that is at least 13 Å across.", "The LO–TO splitting is from Born charges and ε∞ found by perturbation theory with r²SCAN.", "The optical frequencies at Γ are without the shift of the longitudinal modes.", "The sums over the modes are given whether or not the crystal survives to each temperature, and leave out anharmonicity and thermal expansion.", "An instability between the calculated wavevectors could be missed, as could a weak one to a uniform strain.", "The Debye temperature is that of a Debye spectrum with the same mean frequency, and can lie far from the usual one, which rests on the sound waves.", "The dispersion's lines are in the reciprocal axes of the conventional cell, and run from Γ up to the wave that doubles the primitive cell. A point with * is interpolated, which is least sure for the lowest branches, and can make a real mode imaginary. At ζ = 0 the longitudinal modes have their shift for that direction.", "Wavevectors q are in the reciprocal axes of the conventional cell.", "The remaining notes are on the crystal's structure and ground state.", "The gap in r²SCAN is typically 20 to 30% too narrow, by our tests."], "values": {"has_imaginary_modes": false, "highest_frequency_cm-1": 872, "optical_frequencies_at_gamma_cm-1": [68, 87, 97, 110, 112, 116, 122, 124, 124, 132, 135, 138, 138, 141, 145, 150, 161, 180, 184, 184, 185, 197, 202, 207, 219, 221, 223, 238, 242, 244, 254, 259, 260, 275, 276, 278, 280, 306, 317, 333, 337, 355, 355, 370, 373, 392, 394, 417, 423, 442, 447, 468, 469, 473, 474, 479, 484, 638, 644, 678, 680, 735, 742, 745, 754, 815, 820, 820, 839], "highest_longitudinal_frequency_at_gamma_cm-1": 872, "frequencies_at_zone_boundary_cm-1": {"q = (1/2, 0, 0)": [44, 60, 62, 88, 91, 110, 112, 113, 120, 123, 124, 124, 138, 143, 146, 147, 164, 167, 169, 174, 175, 177, 187, 192, 196, 198, 209, 218, 218, 225, 229, 245, 249, 259, 261, 261, 280, 286, 289, 291, 309, 319, 332, 347, 358, 358, 361, 366, 392, 398, 418, 423, 443, 452, 452, 456, 468, 487, 507, 517, 634, 649, 671, 691, 726, 752, 763, 807, 819, 822, 843, 852], "q = (0, 0, 1/2)": [51, 51, 68, 68, 101, 101, 105, 105, 123, 123, 125, 125, 127, 127, 142, 142, 147, 147, 162, 162, 178, 178, 182, 182, 202, 202, 210, 210, 218, 218, 242, 242, 246, 246, 261, 261, 275, 275, 277, 277, 323, 323, 328, 328, 353, 353, 373, 373, 413, 413, 423, 423, 456, 456, 472, 472, 476, 476, 497, 497, 643, 643, 689, 689, 742, 742, 746, 746, 819, 819, 838, 838], "q = (0, 1/2, 0)": [64, 64, 71, 71, 85, 85, 106, 106, 121, 121, 125, 125, 133, 133, 145, 145, 147, 147, 162, 162, 176, 176, 188, 188, 198, 198, 211, 211, 224, 224, 242, 242, 247, 247, 251, 251, 279, 279, 284, 284, 315, 315, 348, 348, 366, 366, 372, 372, 398, 398, 411, 411, 445, 445, 472, 472, 473, 473, 488, 488, 663, 663, 699, 699, 744, 744, 749, 749, 818, 818, 837, 837], "q = (1/2, 0, 1/2)": [70, 70, 86, 86, 106, 106, 112, 112, 119, 119, 121, 121, 144, 144, 148, 148, 163, 163, 174, 174, 178, 178, 185, 185, 199, 199, 212, 212, 218, 218, 229, 229, 244, 244, 264, 264, 280, 280, 288, 288, 322, 322, 341, 341, 353, 353, 364, 364, 408, 408, 419, 419, 448, 448, 458, 458, 475, 475, 511, 511, 640, 640, 684, 684, 732, 732, 789, 789, 818, 818, 847, 847], "q = (1/2, 1/2, 0)": [76, 76, 91, 91, 96, 96, 100, 100, 123, 123, 128, 128, 144, 144, 154, 154, 162, 162, 169, 169, 182, 182, 190, 190, 200, 200, 210, 210, 212, 212, 234, 234, 250, 250, 262, 262, 280, 280, 287, 287, 321, 321, 342, 342, 363, 363, 380, 380, 400, 400, 410, 410, 443, 443, 462, 462, 473, 473, 503, 503, 653, 653, 667, 667, 744, 744, 782, 782, 824, 824, 842, 842], "q = (0, 1/2, 1/2)": [79, 79, 79, 79, 91, 91, 100, 100, 120, 120, 131, 131, 138, 138, 139, 139, 159, 159, 160, 160, 164, 164, 182, 182, 201, 201, 205, 205, 219, 219, 239, 239, 247, 247, 251, 251, 275, 275, 285, 285, 334, 334, 342, 342, 363, 363, 369, 369, 405, 405, 417, 417, 452, 452, 467, 467, 476, 476, 481, 481, 674, 674, 685, 685, 735, 735, 750, 750, 821, 821, 836, 836], "q = (1/2, 1/2, 1/2)": [80, 80, 95, 95, 107, 107, 108, 108, 121, 121, 130, 130, 147, 147, 151, 151, 155, 155, 173, 173, 180, 180, 183, 183, 193, 193, 210, 210, 218, 218, 230, 230, 249, 249, 255, 255, 272, 272, 293, 293, 336, 336, 349, 349, 362, 362, 368, 368, 402, 402, 413, 413, 444, 444, 460, 460, 483, 483, 493, 493, 649, 649, 672, 672, 759, 759, 764, 764, 825, 825, 843, 843]}, "dispersion_cm-1": {"(ζ, 0, 0)": {"ζ = 0": [0, 0, 0, 68, 87, 97, 110, 112, 116, 122, 124, 132, 133, 135, 138, 138, 141, 145, 151, 161, 180, 184, 184, 185, 197, 202, 207, 219, 221, 223, 238, 244, 254, 259, 260, 273, 275, 276, 278, 301, 317, 331, 333, 337, 355, 355, 373, 373, 394, 394, 417, 423, 447, 453, 468, 469, 474, 479, 484, 519, 638, 644, 679, 680, 735, 745, 754, 797, 820, 820, 839, 852], "ζ = 1/4*": [32, 33, 74, 77, 90, 104, 105, 110, 123, 127, 127, 130, 134, 136, 136, 142, 150, 151, 156, 169, 173, 180, 181, 188, 202, 204, 207, 218, 221, 226, 233, 242, 247, 261, 266, 272, 274, 280, 281, 299, 313, 324, 332, 341, 356, 357, 368, 370, 393, 396, 420, 422, 448, 449, 456, 460, 471, 484, 500, 518, 636, 646, 675, 686, 729, 753, 755, 802, 819, 821, 841, 853], "ζ = 1/2": [44, 60, 62, 88, 91, 110, 112, 113, 120, 123, 124, 124, 138, 143, 146, 147, 164, 167, 169, 174, 175, 177, 187, 192, 196, 198, 209, 218, 218, 225, 229, 245, 249, 259, 261, 261, 280, 286, 289, 291, 309, 319, 332, 347, 358, 358, 361, 366, 392, 398, 418, 423, 443, 452, 452, 456, 468, 487, 507, 517, 634, 649, 671, 691, 726, 752, 763, 807, 819, 822, 843, 852]}, "(0, ζ, 0)": {"ζ = 0": [0, 0, 0, 68, 87, 97, 110, 112, 119, 122, 124, 129, 132, 135, 138, 138, 141, 150, 161, 171, 180, 183, 184, 185, 198, 202, 207, 221, 223, 227, 238, 242, 244, 254, 259, 260, 275, 278, 280, 288, 306, 317, 336, 355, 355, 370, 370, 373, 392, 394, 418, 423, 442, 447, 469, 470, 473, 474, 484, 502, 644, 678, 680, 702, 742, 745, 750, 754, 815, 820, 837, 839], "ζ = 1/4*": [33, 37, 56, 73, 86, 95, 104, 116, 116, 120, 123, 129, 130, 132, 139, 141, 147, 157, 158, 165, 176, 183, 189, 191, 191, 204, 209, 214, 218, 232, 235, 241, 248, 249, 254, 259, 275, 281, 282, 288, 308, 318, 336, 357, 359, 368, 372, 372, 393, 397, 413, 419, 443, 447, 470, 471, 474, 475, 484, 497, 651, 670, 691, 702, 741, 747, 750, 752, 816, 820, 837, 838], "ζ = 1/2": [64, 64, 71, 71, 85, 85, 106, 106, 121, 121, 125, 125, 133, 133, 145, 145, 147, 147, 162, 162, 176, 176, 188, 188, 198, 198, 211, 211, 224, 224, 242, 242, 247, 247, 251, 251, 279, 279, 284, 284, 315, 315, 348, 348, 366, 366, 372, 372, 398, 398, 411, 411, 445, 445, 472, 472, 473, 473, 488, 488, 663, 663, 699, 699, 744, 744, 749, 749, 818, 818, 837, 837]}, "(0, 0, ζ)": {"ζ = 0": [0, 0, 0, 68, 87, 97, 110, 112, 116, 122, 124, 125, 132, 138, 138, 140, 145, 150, 152, 161, 180, 184, 184, 185, 197, 202, 207, 219, 221, 223, 238, 242, 254, 254, 259, 260, 275, 276, 278, 281, 309, 317, 333, 337, 355, 355, 372, 373, 394, 417, 423, 430, 447, 468, 469, 473, 474, 479, 484, 504, 638, 644, 680, 700, 735, 745, 745, 754, 820, 820, 836, 839], "ζ = 1/4*": [29, 34, 59, 64, 94, 98, 111, 115, 117, 117, 122, 124, 130, 132, 140, 141, 145, 146, 157, 164, 177, 178, 181, 198, 199, 202, 207, 210, 220, 222, 240, 242, 250, 250, 259, 262, 275, 275, 277, 280, 314, 320, 330, 336, 353, 355, 372, 373, 401, 418, 421, 427, 450, 463, 472, 472, 475, 477, 489, 502, 640, 644, 683, 697, 738, 743, 744, 752, 819, 819, 837, 839], "ζ = 1/2": [51, 51, 68, 68, 101, 101, 105, 105, 123, 123, 125, 125, 127, 127, 142, 142, 147, 147, 162, 162, 178, 178, 182, 182, 202, 202, 210, 210, 218, 218, 242, 242, 246, 246, 261, 261, 275, 275, 277, 277, 323, 323, 328, 328, 353, 353, 373, 373, 413, 413, 423, 423, 456, 456, 472, 472, 476, 476, 497, 497, 643, 643, 689, 689, 742, 742, 746, 746, 819, 819, 838, 838]}}, "density_of_states": {"bin_width_cm-1": 50, "percent_of_modes": [1, 7, 15, 13, 11, 9, 5, 7, 7, 8, 1, 0, 1, 4, 3, 3, 5, 0]}, "mean_frequency_cm-1": 336, "mean_frequency_by_element_cm-1": {"Y": 184, "Se": 263, "O": 427, "F": 288}, "debye_temperature_of_the_mean_frequency_K": 645, "widest_gap_cm-1": 107, "branch_groups": [{"branches": 48, "range_cm-1": [0, 381], "kinetic_energy_percent": {"O": 39, "Y": 24, "Se": 19, "F": 18}}, {"branches": 12, "range_cm-1": [392, 527], "kinetic_energy_percent": {"O": 60, "F": 27}}, {"branches": 4, "range_cm-1": [634, 702], "kinetic_energy_percent": {"O": 84, "Se": 14}}, {"branches": 4, "range_cm-1": [726, 807], "kinetic_energy_percent": {"O": 84, "Se": 15}}, {"branches": 4, "range_cm-1": [813, 872], "kinetic_energy_percent": {"O": 88, "Se": 11}}], "zero_point_energy_meV_per_atom": 62.5, "vibrational_free_energy_meV_per_atom": {"50 K": 62, "100 K": 60, "200 K": 50, "298 K": 31, "600 K": -62, "1000 K": -242}, "vibrational_entropy_J_per_K_mol_atoms": {"50 K": 1.5, "100 K": 5.7, "200 K": 14.5, "298 K": 21.6, "600 K": 36.8, "1000 K": 49.0}, "isochoric_heat_capacity_J_per_K_mol_atoms": {"50 K": 3.4, "100 K": 9.2, "200 K": 16.1, "298 K": 19.6, "600 K": 23.2, "1000 K": 24.3}, "isochoric_specific_heat_at_298_K_J_per_g_K": 0.5, "mean_on_site_force_constant_N_per_m": {"Y": 222, "Se": 547, "O": 224, "F": 109}, "rms_displacement_along_one_axis_at_298_K_Å": {"Y": 0.074, "Se": 0.076, "O": 0.099, "F": 0.108}, "rms_displacement_along_one_axis_at_0_K_Å": {"Y": 0.036, "Se": 0.037, "O": 0.061, "F": 0.063}, "rms_displacement_by_axis_at_298_K_Å": {"Y": {"a": 0.07, "b": 0.077, "c": 0.074}, "Se": {"a": 0.07, "b": 0.076, "c": 0.083}, "O": {"a": 0.083, "b": 0.101, "c": 0.11}, "F": {"a": 0.138, "b": 0.092, "c": 0.083}}}, "structure": {"cell": {"a": 6.589, "b": 6.911, "c": 7.193, "beta": 98.97}, "sites": [["Y", "4e", 0.1407, 0.1399, 0.324], ["Se", "4e", 0.3522, 0.6181, 0.2893], ["O", "4e", 0.1761, 0.032, 0.6495], ["O", "4e", 0.1781, 0.6957, 0.7804], ["O", "4e", 0.488, 0.1848, 0.3602], ["F", "4e", 0.166, 0.1167, 0.0241]], "relaxed_in": "r²SCAN", "starting_structure": "a calculated one from the Materials Project"}, "ground_state": {"method": "r²SCAN", "program": "dft", "energy_above_hull_meV_per_atom": 3, "magnetic_order": "none"}, "notes_on_the_results": {"notes": ["The zone's boundary is listed only where a wave doubles the cell. The softest mode there has 44% of its kinetic energy on Y, 24% on Se, 18% on O and 15% on F, and moves the atoms mostly along b."]}, "run_times": {"this_property": ["r²SCAN single point, 37 runs (24 atoms, 32 k-points): 19 to 33 s each on 4 vCPUs (AMD EPYC), summing to 17 min.", "r²SCAN single point, 126 runs (48 atoms, 16 k-points): 15 to 27 s each on 16 vCPUs, summing to 40 min.", "r²SCAN DFPT permittivity and Born charges with their ground state (24 atoms, 36 k-points, further k-points of its own for the field's response): 17 s on 16 vCPUs (AMD EPYC).", "phonopy, phonon spectrum and thermal properties from given force constants (24 atoms): 7 s on 4 vCPUs (AMD EPYC).", "phonopy, phonon density of states from given force constants (24 atoms): 3 s on 4 vCPUs (AMD EPYC).", "phonopy, phonon dispersion from given force constants (24 atoms): 2 s on 4 vCPUs (AMD EPYC).", "Together these used 12 vCPU-hours."]}}